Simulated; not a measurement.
{"formula": "LaAu2In", "space_group": "P6_3/mmc", "property": "plasma frequency and Fermi velocity", "method": {"name": "r²SCAN", "program": "The DFT code and BoltzTraP2 26.3.1", "known_error": "In our tests on 28 metals, its plasma frequencies missed the measured ones by 13% in the median and were mostly too high, most of all in the magnets Fe and FeSn, at 1.7 and 2.6 times the measured."}, "notes": ["BoltzTraP2 interpolated the bands from 600 irreducible k-points. The sums over the Fermi surface are at 300 K, without spin–orbit coupling. The plasma frequency is Drude's, unscreened. All electrons are taken to have one mean free path λ, which isn't calculated. Correlations that make electrons heavier are left out."], "values": {"plasma_frequency_eV": 4.8, "rms_fermi_velocity_1e5_m_per_s": 6.23, "resistivity_times_mean_free_path_1e-16_ohm_m2": 14.5, "lowest_plasma_frequency_eV": 4.39, "highest_plasma_frequency_eV": 4.99, "resistivity_times_mean_free_path_along_best_axis_1e-16_ohm_m2": 13.7, "resistivity_times_mean_free_path_along_worst_axis_1e-16_ohm_m2": 16.3}, "structure": {"cell": {"a": 4.853, "c": 9.353}, "sites": [["La", "2c", "1/3", "2/3", 0.25], ["Au", "4f", "1/3", "2/3", 0.5904], ["In", "2a", 0, 0, 0]], "relaxed_in": "r²SCAN", "starting_structure": "a calculated one from the Open Quantum Materials Database"}, "ground_state": {"method": "r²SCAN", "program": "dft", "energy_above_hull_meV_per_atom": 12, "magnetic_order": "none"}, "notes_on_the_results": {"notes": ["The plasma frequency is 4.99 eV in the ab plane and 4.39 along c, with a root mean square of 4.80. On their own k-mesh, these sums have 0.54 states per eV and atom at the Fermi level.", "The resistivity times λ is 13.7 × 10⁻¹⁶ Ω m² in the ab plane and 16.3 along c, with a harmonic mean of 14.5."]}, "run_times": {"this_property": ["r²SCAN single point with band energies, 2 runs (8 atoms, 320 k-points): 19 s (bands at 42 k-points) and 32 s (bands at 96 k-points) on 4 vCPUs (Intel Xeon).", "r²SCAN single point with band energies, 5 runs (8 atoms, 320 k-points): from 11 s to 31 s (both of those: bands at 320 k-points) on 16 vCPUs, summing to 93 s.", "BoltzTraP2, band interpolation and Boltzmann transport, 4 runs (8 atoms, 6 bands): from 8 s (42 irreducible k-points) to 10 s (600 irreducible k-points) on 4 vCPUs (AMD EPYC), summing to 36 s.", "Together these used 31 vCPU-minutes."]}}